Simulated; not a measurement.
{"formula": "Y2MgHfO6", "space_group": "P2_1/c", "property": "electronic permittivity and Born charges", "method": {"name": "HSE06 perturbation theory, with the ions held, on the structure from r²SCAN", "program": "dft", "known_error": "In our tests of HSE06 on 19 crystals without moments, the electronic permittivity was typically 2% from the measured one, and at worst 35% too low."}, "notes": ["The indices and the reflectance, at normal incidence, hold well below the gap and above the vibrations, and the polarisability is by Clausius and Mossotti's relation. A single permittivity is a mean over directions, and the single index and the reflectance follow from the mean electronic permittivity. The principal indices are listed lowest first, and the birefringence is their spread.", "Tensors have x along a and y in the plane of a and b, and a Born tensor is that of the atom at its site's listed position, with a row for each direction of the field. An element's sites are numbered in the structure's order.", "The structure's stability wasn't tested in HSE06.", "The values leave out spin–orbit coupling.", "The remaining notes are on the crystal's structure and ground state.", "The gap in r²SCAN is typically 20 to 30% too narrow, by our tests."], "values": {"electronic_permittivity": 3.84, "refractive_index": 1.96, "principal_refractive_indices": [1.933, 1.967, 1.982], "birefringence": 0.049, "reflectance_below_the_gap": 0.105, "electronic_polarisability_Å3_per_formula_unit": 14.1, "electronic_permittivity_tensor": [[3.91, 0, 0.05], [0, 3.87, 0], [0.05, 0, 3.75]], "born_charges_e": [{"site": "Y", "mean": 3.77, "tensor": [[3.94, 0.19, 0.16], [0.07, 3.91, 0], [-0.09, 0.24, 3.46]]}, {"site": "Mg", "mean": 2.25, "tensor": [[2.2, 0.12, -0.12], [0.01, 2.31, 0.05], [0.07, 0.09, 2.24]]}, {"site": "Hf", "mean": 4.76, "tensor": [[4.83, 0.07, -0.02], [0.39, 4.69, -0.14], [0.41, 0.04, 4.75]]}, {"site": "O1", "mean": -2.39, "tensor": [[-2.7, 0.19, -0.19], [0.2, -2.33, 0.1], [-0.24, 0.03, -2.16]]}, {"site": "O2", "mean": -2.43, "tensor": [[-2.21, -0.21, -0.27], [-0.24, -2.94, -0.5], [-0.27, -0.46, -2.14]]}, {"site": "O3", "mean": -2.45, "tensor": [[-2.55, 0.39, 0.37], [0.4, -2.15, 0.24], [0.35, 0.22, -2.66]]}]}, "structure": {"cell": {"a": 5.397, "b": 5.677, "c": 9.487, "beta": 123.67}, "sites": [["Y", "4e", 0.225, 0.0629, 0.7466], ["Mg", "2a", 0, 0, 0], ["Hf", "2d", 0.5, 0, 0.5], ["O", "4e", 0.1295, 0.1941, 0.4373], ["O", "4e", 0.2372, 0.6985, 0.4295], ["O", "4e", 0.3808, 0.0547, 0.2526]], "relaxed_in": "r²SCAN", "starting_structure": "a guess, made by putting other elements into a known structure and scaling its cell"}, "ground_state": {"method": "r²SCAN", "program": "dft", "energy_above_hull_meV_per_atom": 37, "magnetic_order": "none"}, "run_times": {"this_property": ["HSE06 single point (20 atoms, 12 k-points): 11 s on 16 vCPUs (Intel Xeon).", "HSE06 DFPT permittivity and Born charges with their ground state (20 atoms, 12 k-points, further k-points of its own for the field's response): 90 s on 16 vCPUs (Intel Xeon).", "Together these used 27 vCPU-minutes."]}}